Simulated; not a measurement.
{"formula": "IrS2", "space_group": "Pnma", "property": "pair of antisites", "of": {"defect": "Ir and S on each other's sites", "charge": 0}, "method": {"name": "r²SCAN supercell, relaxed in a fixed cell", "program": "dft", "known_error": "It wasn't checked against measurement; in our tests larger cells changed it by up to 0.52 eV, and may change it by more where the two atoms aren't neighbours or leave their sites."}, "notes": ["Two nearby atoms of unlike elements, from among Ir and S, were exchanged in a supercell of 96 atoms that repeats every 9.1 Å, and all atoms were relaxed in the fixed cell.", "Only the neutral defect was calculated, though in a crystal with a gap a charged one may cost less.", "An element's sites are numbered in the order in which the structure lists them.", "The values leave out spin–orbit coupling."], "caution": "The crystal's structure or ground state is in some doubt; see the notes after the results.", "structure": {"cell": {"a": 19.949, "b": 3.58, "c": 5.655}, "sites": [["Ir", "4c", 0.0773, 0.25, 0.0733], ["Ir", "4c", 0.3038, 0.25, 0.0588], ["S", "4c", 0.1237, 0.25, 0.4531], ["S", "4c", 0.2633, 0.25, 0.6792], ["S", "4c", 0.3591, 0.25, 0.4366], ["S", "4c", 0.4914, 0.25, 0.723]], "relaxed_in": "r²SCAN", "starting_structure": "a measured one from the Crystallography Open Database"}, "values": {"energy_to_exchange_two_nearby_atoms_eV": 4.39}, "ground_state": {"method": "r²SCAN", "program": "dft", "energy_above_hull_meV_per_atom": 0, "magnetic_order": "none"}, "notes_on_the_results": {"notes": ["The cheapest pair is Ir1–S4 (2.41 Å), whose exchange takes 4.39 eV.", "The mean distance to the atoms that were nearest to each site goes from 2.37 to 2.58 Å with S on Ir1's site (5 S and 1 Ir, which end at 2.09 to 3.23 Å) and from 2.40 to 2.44 Å with Ir on S4's site (1 S and 2 Ir, which end at 2.09 to 2.65 Å). Those atoms are each site's nearest before the swap, and needn't be so afterwards. The distances that shorten by 0.4 Å or more, to under 3.6 Å, are 1 Ir–S from 3.21 to 2.55 Å and 2 Ir–S from 3.64 to 3.13 Å. In all, 1 S and 1 Ir move by 0.6 to 0.9 Å.", "The crystal's gap in r²SCAN is 0.63 eV, and the swap leaves no level deep in it, and no free electrons or holes.", "A learned potential (PET-OMat) gave DFT its first guesses, and found no other low minimum by pushing the atoms around this pair, leaving aside any in which it goes back. Also relaxed: Ir1–S4 (2.40 Å), 0.15 eV higher; Ir1–S1 (2.34 Å), 0.24 eV higher; Ir1–S3 (2.33 Å), 0.57 eV higher; Ir2–S2 (2.29 Å), 0.74 eV higher; Ir2–S1 (2.38 Å), 0.76 eV higher; Ir2–S3 (2.40 Å), 0.90 eV higher; Ir2–S2 (2.34 Å), 1.23 eV higher. Further pairs were relaxed only with that potential, which puts Ir2–S4 (4.63 Å) and Ir2–S4 (4.20 Å) higher, though it can misrank them, but can't rule out Ir1–S2 (3.70 Å). The relaxation kept any symmetry that the pair has, which may be all that stops its atoms from going back.", "The remaining notes are on the crystal's structure and ground state.", "Only estimates put some other structures of this formula higher, so one may still be lower. They rest partly on stored DFT results in the DFT code's r²SCAN, and partly on a structure that a learned potential relaxed, and DFT didn't.", "At its size, the gap in r²SCAN is typically 20 to 40% too narrow, by our tests, and can be under half the real one."]}, "run_times": {"this_property": ["The learned potential PET-OMat, relaxations of a supercell with an antisite pair (96 atoms, 11 defect positions): 87 s on 16 vCPUs (AMD EPYC).", "r²SCAN relaxation in a fixed cell, 9 runs (96 atoms, 8 k-points): from 50 s (9 steps) to 99 s (8 steps) on 16 vCPUs (AMD EPYC), summing to 10 min.", "r²SCAN single point, 18 runs (96 atoms): from 58 s (8 k-points, spin-polarised) to 2.4 min (32 k-points) on 16 vCPUs (AMD EPYC), summing to 26 min.", "r²SCAN single point (24 atoms, 32 k-points): 17 s on 4 vCPUs (AMD EPYC).", "Together these used 9.9 vCPU-hours.", "Its runs, timed or not, include those on the perfect crystal."]}}